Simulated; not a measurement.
{"material": "amorphous Ge₁₂Sb₁₁Ga₅Te₇₂", "family": "infrared chalcogenide glasses", "design": {"base": "Te", "second": "Ge", "second_percent": 12, "third": "Sb", "third_percent": 11, "fourth": "Ga", "fourth_percent": 5}, "nominal_atomic_percent": {"Ga": 5.0, "Ge": 12.0, "Sb": 11.0, "Te": 72.0}, "method": "One cell of this glass, which learned potentials quenched from the melt and DFT then relaxed. One cell's values scatter about the glass's. The melts were cooled under a load, which was chosen to bring six trial glasses near their measured densities. So fast a quench leaves more disorder than a real glass has, and the composition may really crystallise or unmix. The cells were relaxed in r²SCAN+rVV10 at one k-point, without spin, first by VASP and then more tightly by our DFT code, which moved this cell's atoms by up to 0.30 Å. The density, the neighbours, the spectrum and HSE06's levels are our DFT code's, of the cells as it left them. The moduli, the formation energy and any dielectric constant are VASP's, of the cells as VASP had left them. A cell counts as relaxed if no force is over 0.15 eV/Å. A learned potential proposes how the ions follow a strain or a field, and directions in which it slides are pinned. That can leave one cell's modulus a fifth too high. The moduli are Voigt's averages, an upper bound. Neighbours are counted within 0.4 Å of the sum of their covalent radii but not across four-membered rings, and their means are over the atoms. The mean bond length averages each kind of bond's median. The formation energy is from the elements' crystals and molecules, whose runs had their own cutoff and k-meshes, with no correction. The electrons' responses are plain r²SCAN's. The spectrum is our DFT code's, of independent electrons on a 2×2×2 mesh, with the empty bands raised by HSE06's shift. Tauc's line is fitted where α is 100,000 to 400,000 per cm. The index is at 1550 nm, from that spectrum alone. The index leaves out the defects' absorption, below the Tauc gap or under 0.25 eV in r²SCAN. A nearly gapless cell's index can be a fifth from the others'. In plain r²SCAN this cell's gap is 0.27 eV at Γ, but 0.10 eV on the spectrum's mesh, so a gap at Γ overstates its band gap.", "check_against_measurements": {"summary": "Against measurements on chalcogenide films and glasses, this method's mean error, and its root-mean-square error in a change, were: density 3% low and 4% (32 cases, and 1 with no value); Young's modulus 14% low and 20% (32 cases); index 7% high and 11% (18 cases); dielectric constant κ 4% high and 24% (8 cases, and 2 with no value); Tauc gap 22% low and 29% (27 cases). Over amorphous materials of all sorts, they were 1% high and 2% for 50 bond lengths, and 1% high and 13% for 53 coordination numbers. Between like materials the Tauc gap did no better than predicting no change. There were too few cases to judge dielectric constant κ. No formation energy or thermal conductivity was compared. The check didn't have our DFT code's relaxation, spectra and levels, so the errors with those are untested.", "properties": {"density": {"bar": "met", "least_change_taken_as_resolved": "10%"}, "Young's modulus": {"bar": "missed, with an error in a change of 20%, against a bar of 13% and 44% for predicting no change", "least_change_taken_as_resolved": "22%"}, "refractive index": {"bar": "missed, with an error in a change of 11%, against a bar of 3.5% and 22% for predicting no change", "least_change_taken_as_resolved": "13%"}, "mean bond length": {"bar": "missed, with an error in a change of 2.7% among films, against a bar of 2% and 22% for predicting no change", "least_change_taken_as_resolved": "4%"}, "mean coordination number": {"bar": "missed, with an error in a change of 13% (15% among films), against a bar of 10% and 69% for predicting no change", "least_change_taken_as_resolved": "17%"}}, "failed": {"Tauc gap, between like materials": "an error in a change of 29%, against a bar of 9% and 24% for predicting no change"}}, "atoms_in_the_cell": {"Ga": 5, "Ge": 12, "Sb": 11, "Te": 72}, "density_g_per_cm3": 5.587, "youngs_modulus_gpa": null, "mean_coordination": 2.66, "mean_bond_length_angstrom": 2.75, "formation_energy_ev_per_atom": 0.003, "refractive_index": null, "tauc_gap_ev": 0.603, "bulk_modulus_gpa": null, "shear_modulus_gpa": null, "hse06_gap_between_levels_at_gamma_ev": 0.417, "failures": ["It gave no response to a field. As VASP had left it, its gap in r²SCAN is under 0.25 eV, which is too narrow for a finite field."], "structure_from_the_learned_potential": {"cubic_cell_side_angstrom": 15.008, "positions_angstrom": {"Ga": [[0.716, 3.261, 0.187], [11.262, 6.636, 4.721], [12.513, 3.879, 7.672], [7.511, 2.868, 12.404], [14.46, 10.904, 10.451]], "Ge": [[9.212, 9.543, 13.481], [4.651, 8.128, 8.04], [1.027, 1.369, 11.406], [11.975, 8.195, 1.103], [10.237, 14.775, 2.114], [7.78, 12.219, 2.855], [0.689, 7.178, 0.438], [7.618, 6.443, 12.578], [13.471, 8.981, 2.911], [7.047, 3.645, 0.677], [0.438, 0.832, 3.368], [2.711, 6.051, 10.457]], "Sb": [[4.752, 1.611, 9.805], [14.395, 6.739, 8.487], [4.963, 1.977, 4.53], [5.824, 10.509, 5.433], [6.363, 11.167, 9.745], [8.408, 13.411, 6.725], [12.04, 0.381, 5.459], [10.678, 10.872, 10.226], [6.035, 3.824, 8.445], [3.119, 7.663, 4.287], [0.299, 12.799, 6.405]], "Te": [[6.447, 13.808, 8.735], [0.082, 6.884, 2.984], [6.387, 7.388, 9.928], [6.74, 0.404, 12.257], [11.848, 5.685, 9.569], [13.448, 7.405, 14.11], [10.68, 8.142, 11.904], [10.949, 1.811, 7.777], [8.612, 1.485, 3.273], [7.124, 5.256, 2.739], [14.696, 1.173, 5.897], [5.73, 7.536, 5.698], [8.667, 11.704, 12.109], [13.213, 3.767, 14.256], [1.054, 0.905, 14.107], [8.343, 3.786, 10.105], [2.429, 9.161, 0.353], [0.018, 3.653, 8.563], [12.81, 0.432, 2.099], [9.731, 14.832, 11.147], [4.361, 0.631, 13.761], [10.62, 3.044, 4.461], [12.538, 12.591, 6.343], [7.021, 8.447, 14.267], [7.146, 2.253, 6.394], [0.371, 6.994, 11.162], [5.974, 1.345, 1.196], [6.26, 13.45, 4.606], [11.918, 9.122, 4.947], [4.244, 7.825, 11.612], [10.477, 10.28, 0.648], [0.857, 12.921, 9.241], [7.217, 9.717, 3.018], [9.177, 5.987, 6.171], [4.565, 11.504, 1.539], [5.817, 4.621, 13.562], [10.243, 12.605, 3.567], [12.499, 1.089, 13.754], [0.735, 9.965, 6.352], [2.93, 0.737, 7.773], [2.674, 6.44, 7.867], [0.941, 12.373, 13.514], [10.709, 6.125, 2.16], [4.916, 11.778, 12.191], [2.061, 5.29, 14.309], [13.34, 9.578, 8.541], [9.278, 2.963, 14.46], [12.611, 12.046, 11.894], [2.643, 13.437, 1.297], [12.121, 3.279, 2.134], [14.085, 14.987, 10.022], [3.995, 10.641, 8.201], [4.238, 7.582, 1.679], [2.778, 10.467, 4.316], [13.583, 11.654, 14.93], [1.239, 3.287, 2.742], [9.642, 14.106, 14.719], [3.314, 13.935, 11.541], [14.521, 11.33, 2.567], [3.004, 3.012, 6.26], [10.008, 5.55, 13.422], [4.459, 4.441, 3.126], [13.253, 5.064, 5.498], [11.712, 1.828, 11.107], [14.419, 3.579, 11.335], [10.0, 7.412, 8.336], [3.128, 3.507, 11.229], [2.696, 14.459, 3.912], [10.833, 13.53, 8.911], [8.406, 10.604, 6.991], [7.105, 12.864, 0.412], [1.216, 9.931, 12.085]]}}, "structure_relaxed_by_dft": {"cubic_cell_side_angstrom": 15.171, "positions_angstrom": {"Ga": [[0.572, 3.228, 15.155], [11.319, 6.62, 4.766], [12.548, 4.075, 7.759], [7.681, 2.831, 12.366], [14.694, 11.084, 10.56]], "Ge": [[9.464, 9.609, 13.846], [4.988, 8.188, 8.326], [1.046, 1.429, 11.191], [12.165, 8.127, 1.198], [10.549, 14.714, 2.345], [7.824, 12.344, 2.874], [0.804, 7.105, 0.586], [7.756, 6.503, 12.909], [13.63, 8.885, 3.006], [7.458, 3.649, 0.58], [0.106, 0.802, 3.528], [2.883, 6.139, 10.657]], "Sb": [[4.734, 1.353, 9.907], [14.691, 6.969, 8.549], [4.901, 1.998, 4.567], [5.749, 10.595, 5.428], [6.239, 11.73, 9.6], [7.955, 13.912, 6.45], [12.128, 0.202, 5.936], [10.67, 11.079, 10.448], [6.008, 3.574, 8.526], [3.254, 7.638, 4.423], [0.298, 12.888, 6.61]], "Te": [[5.581, 14.103, 8.187], [0.169, 6.855, 3.124], [6.71, 7.263, 10.477], [6.871, 0.363, 12.42], [12.055, 6.009, 9.537], [13.725, 7.377, 14.385], [10.941, 8.311, 12.179], [10.95, 1.984, 7.932], [8.96, 1.392, 3.273], [7.401, 5.226, 2.728], [14.713, 1.274, 6.019], [5.861, 7.702, 5.783], [8.709, 11.645, 12.429], [13.304, 4.037, 14.348], [0.502, 0.827, 13.936], [8.415, 3.739, 10.025], [2.439, 9.155, 0.46], [15.072, 3.784, 8.525], [13.105, 0.497, 1.958], [9.948, 0.013, 11.516], [4.623, 0.958, 14.081], [10.939, 3.012, 4.553], [12.719, 12.822, 7.104], [7.406, 8.327, 14.76], [7.163, 2.218, 6.285], [0.455, 7.047, 11.241], [6.389, 1.379, 1.16], [6.034, 13.581, 4.354], [12.103, 9.058, 5.058], [4.429, 7.931, 11.853], [10.792, 10.343, 0.83], [1.135, 13.011, 9.403], [7.339, 9.841, 3.148], [9.299, 5.964, 6.294], [4.52, 12.22, 1.069], [6.045, 4.586, 13.682], [10.215, 12.702, 3.978], [12.823, 1.293, 13.666], [0.692, 10.088, 6.411], [2.655, 1.102, 7.953], [2.887, 6.589, 8.09], [1.073, 12.172, 13.916], [10.767, 6.09, 2.17], [4.929, 12.359, 12.178], [2.171, 5.214, 14.588], [13.596, 9.725, 8.627], [9.578, 2.937, 14.287], [12.76, 12.291, 11.891], [3.268, 14.667, 1.352], [12.196, 3.386, 2.06], [14.353, 14.994, 10.007], [3.966, 10.647, 8.311], [4.315, 7.675, 1.779], [2.735, 10.398, 4.288], [13.669, 11.605, 14.999], [1.377, 2.816, 2.437], [10.159, 13.908, 15.13], [2.908, 14.186, 12.139], [14.466, 11.289, 2.537], [3.074, 3.251, 6.303], [10.237, 5.628, 13.203], [4.783, 4.469, 3.127], [13.257, 4.928, 5.422], [12.061, 1.891, 10.849], [14.669, 3.691, 11.28], [10.105, 7.619, 8.287], [3.327, 3.637, 11.423], [1.756, 13.975, 3.704], [9.696, 13.593, 9.308], [8.258, 11.122, 7.049], [7.293, 13.062, 0.407], [1.243, 9.989, 12.181]]}}, "structure_as_vasp_had_left_it": {"cubic_cell_side_angstrom": 15.172, "positions_angstrom": {"Ga": [[0.62, 3.231, 0.011], [11.311, 6.594, 4.787], [12.54, 4.086, 7.777], [7.639, 2.798, 12.37], [14.692, 11.073, 10.568]], "Ge": [[9.432, 9.579, 13.878], [4.972, 8.226, 8.305], [0.988, 1.465, 11.149], [12.141, 8.108, 1.233], [10.582, 14.752, 2.326], [7.87, 12.371, 2.875], [0.769, 7.135, 0.603], [7.722, 6.467, 12.898], [13.608, 8.88, 3.039], [7.391, 3.588, 0.601], [0.175, 0.798, 3.565], [2.844, 6.203, 10.644]], "Sb": [[4.758, 1.636, 9.889], [14.656, 6.97, 8.569], [4.858, 2.043, 4.513], [5.756, 10.64, 5.394], [6.325, 11.699, 9.59], [7.972, 13.935, 6.472], [12.141, 0.226, 5.929], [10.693, 10.969, 10.473], [6.059, 3.762, 8.402], [3.28, 7.66, 4.404], [0.35, 12.93, 6.617]], "Te": [[5.729, 14.164, 8.298], [0.161, 6.858, 3.146], [6.674, 7.245, 10.461], [6.888, 0.307, 12.43], [12.021, 6.003, 9.575], [13.689, 7.375, 14.399], [10.932, 8.27, 12.238], [10.935, 1.996, 7.943], [8.962, 1.441, 3.18], [7.388, 5.26, 2.686], [14.748, 1.287, 6.056], [5.878, 7.736, 5.765], [8.721, 11.616, 12.433], [13.312, 3.963, 14.389], [0.639, 0.86, 13.921], [8.411, 3.756, 10.044], [2.396, 9.205, 0.458], [15.056, 3.763, 8.562], [13.17, 0.501, 1.985], [9.866, 15.122, 11.447], [4.462, 0.735, 13.956], [10.928, 2.965, 4.583], [12.76, 12.809, 7.036], [7.329, 8.316, 14.728], [7.141, 2.23, 6.22], [0.423, 7.075, 11.272], [6.171, 1.422, 1.232], [6.068, 13.614, 4.344], [12.077, 9.042, 5.09], [4.413, 7.956, 11.861], [10.712, 10.289, 0.898], [1.116, 13.035, 9.445], [7.346, 9.857, 3.093], [9.283, 5.936, 6.314], [4.615, 12.107, 1.064], [6.007, 4.56, 13.689], [10.268, 12.731, 3.955], [12.92, 1.223, 13.692], [0.742, 10.123, 6.354], [2.752, 1.127, 7.936], [2.831, 6.664, 8.076], [0.986, 12.235, 13.917], [10.763, 6.053, 2.193], [5.003, 12.149, 12.168], [2.166, 5.258, 14.615], [13.597, 9.735, 8.617], [9.528, 2.904, 14.318], [12.744, 12.231, 11.924], [3.298, 14.506, 1.325], [12.247, 3.347, 2.102], [14.262, 14.965, 10.059], [4.015, 10.714, 8.266], [4.311, 7.73, 1.741], [2.748, 10.437, 4.241], [13.641, 11.604, 15.044], [1.436, 2.822, 2.467], [10.215, 13.948, 15.1], [3.113, 14.113, 12.01], [14.455, 11.282, 2.571], [3.069, 3.316, 6.316], [10.197, 5.582, 13.271], [4.754, 4.553, 3.135], [13.28, 4.949, 5.459], [12.01, 1.862, 10.874], [14.559, 3.693, 11.315], [10.081, 7.614, 8.293], [3.188, 3.67, 11.4], [1.824, 13.965, 3.795], [9.84, 13.503, 9.241], [8.296, 11.123, 6.945], [7.378, 13.11, 0.406], [1.249, 10.03, 12.207]]}}, "notes_on_the_results": {"why_null": "Values of refractive_index that aren't known to be sound are left out. Values of youngs_modulus_gpa, bulk_modulus_gpa and shear_modulus_gpa that aren't known to be sound are left out."}, "run_times": ["melt and quench on a learned NEP in LAMMPS, and an anneal on PET-MAD-S 1.6, 6 runs (100 atoms): 866 to 1,266 s each on 4 vCPUs (AMD EPYC).", "r²SCAN+rVV10 relaxation in our DFT code, 6 runs (100 atoms): 64 to 248 s each on 8 vCPUs (AMD EPYC, Intel Xeon).", "r²SCAN optical spectrum and HSE06 levels in our DFT code, 6 runs (100 atoms): 139 to 350 s each on 16 vCPUs (AMD EPYC, Intel Xeon)."]}